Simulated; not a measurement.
{"series": "added O (1/3 for each (1×1) cell), on bare close-packed faces of the class: metal", "what_changes": "the material, and with it the slab's cell and thickness", "about": "These values are gathered from the members' own records, and the series may have further members that aren't given here. A pair of members is compared in the methods that have both. The methods disagree on it if two put it in opposite orders, each by more than any stated margin, and it's otherwise too close to tell if one is within that margin. Signs are counted likewise. A percentage is null where the mean size is within the margin. Agreement between methods doesn't show that they're right.", "quantities": [{"quantity": "the mean energy of 1/2 O₂(g) → O(surface), in eV", "methods_and_checks": [{"for": ["bare Ag(111), at 4.6 per nm²", "bare Al(111), at 4.8 per nm²", "bare Au(111), at 4.6 per nm²", "bare Cu(111), at 6.1 per nm²", "bare Ir(111), at 5.2 per nm²", "bare Pd(111), at 5.1 per nm²", "bare Pt(111), at 5.0 per nm²", "bare Rh(111), at 5.4 per nm²", "bare Ru(0001), at 5.3 per nm²"], "about": "r²SCAN+rVV10, on the lowest structures that a search on learned potentials and DFT's relaxations found. A mean or a change counts from the starting surface. RPBE and rev-vdW-DF2 are single points on the r²SCAN+rVV10 structures and lattice, and of those only rev-vdW-DF2 has dispersion. The cell keeps the untreated lattice, so a modified layer can be strained. Energies have no zero-point, thermal or spin–orbit terms, and none is a barrier. Against measurements, r²SCAN+rVV10 overbound atoms on metals by a mean 12% of their bonds (28% for halogens), where RPBE erred by 5%, and its shifts of levels were off by 38%. Both missed our marks."}, {"for": ["bare Co(0001), at 6.3 per nm²", "bare Ni(111), at 6.4 per nm²"], "about": "r²SCAN+rVV10, on the lowest structures that a search on learned potentials and DFT's relaxations found. A mean or a change counts from the starting surface. The cell keeps the untreated lattice, so a modified layer can be strained. Energies have no zero-point, thermal or spin–orbit terms, and none is a barrier. Against measurements, r²SCAN+rVV10 overbound atoms on metals by a mean 12% of their bonds (28% for halogens), where RPBE erred by 5%, and its shifts of levels were off by 38%. Both missed our marks."}], "members": [{"member": "bare Ag(111), at 4.6 per nm²", "note": "Back bonds broken in the cell: 3. Added atoms that lie beneath a neighbour: 1.", "r²SCAN+rVV10": -0.59, "RPBE": -0.07, "rev-vdW-DF2": -0.49}, {"member": "bare Al(111), at 4.8 per nm²", "note": "The added atoms lie on the surface, and break none of its back bonds.", "r²SCAN+rVV10": -4.83, "RPBE": -4.06, "rev-vdW-DF2": -4.62}, {"member": "bare Au(111), at 4.6 per nm²", "note": "Back bonds broken in the cell: 3. Added atoms that lie beneath a neighbour: 1.", "r²SCAN+rVV10": -0.14, "RPBE": 0.37, "rev-vdW-DF2": -0.08}, {"member": "bare Co(0001), at 6.3 per nm²", "note": "The added atoms lie on the surface, and break none of its back bonds. Its own record lists a doubt.", "r²SCAN+rVV10": -2.88, "RPBE": -2.14, "rev-vdW-DF2": -2.62}, {"member": "bare Cu(111), at 6.1 per nm²", "note": "The added atoms lie on the surface, and break none of its back bonds.", "r²SCAN+rVV10": -1.78, "RPBE": -1.08, "rev-vdW-DF2": -1.56}, {"member": "bare Ir(111), at 5.2 per nm²", "note": "The added atoms lie on the surface, and break none of its back bonds.", "r²SCAN+rVV10": -1.89, "RPBE": -1.34, "rev-vdW-DF2": -1.82}, {"member": "bare Ni(111), at 6.4 per nm²", "note": "The added atoms lie on the surface, and break none of its back bonds. Its own record lists a doubt.", "r²SCAN+rVV10": -2.42, "RPBE": -1.79, "rev-vdW-DF2": -2.3}, {"member": "bare Pd(111), at 5.1 per nm²", "note": "Back bonds broken in the cell: 3. Added atoms that lie beneath a neighbour: 1. Its own record lists a doubt.", "r²SCAN+rVV10": -1.32, "RPBE": -0.75, "rev-vdW-DF2": -1.29}, {"member": "bare Pt(111), at 5.0 per nm²", "note": "The added atoms lie on the surface, and break none of its back bonds. Its own record lists a doubt.", "r²SCAN+rVV10": -1.22, "RPBE": -0.63, "rev-vdW-DF2": -1.13}, {"member": "bare Rh(111), at 5.4 per nm²", "note": "The added atoms lie on the surface, and break none of its back bonds. Its own record lists a doubt.", "r²SCAN+rVV10": -2.16, "RPBE": -1.59, "rev-vdW-DF2": -2.08}, {"member": "bare Ru(0001), at 5.3 per nm²", "note": "The added atoms lie on the surface, and break none of its back bonds.", "r²SCAN+rVV10": -3.1, "RPBE": -2.45, "rev-vdW-DF2": -2.97}], "agreement": {"margin": 0.03, "all methods": {"on_each_member's_sign": {"agree": 10, "disagree": 1}, "on_each_pair's_order": {"agree": 55, "disagree": 0}}, "RPBE against r²SCAN+rVV10": {"on_each_member's_sign": {"agree": 10, "disagree": 1}, "on_each_pair's_order": {"agree": 55, "disagree": 0}, "mean_difference": 0.618, "mean_absolute_difference_as_percent_of_the_mean_size": 30.5, "mean_absolute_difference_in_changes_between_members_as_percent_of_their_mean_size": 6.9}, "rev-vdW-DF2 against r²SCAN+rVV10": {"on_each_member's_sign": {"agree": 11, "disagree": 0}, "on_each_pair's_order": {"agree": 55, "disagree": 0}, "mean_difference": 0.125, "mean_absolute_difference_as_percent_of_the_mean_size": 6.1, "mean_absolute_difference_in_changes_between_members_as_percent_of_their_mean_size": 5.7}}}, {"quantity": "the change of the work function, in eV", "methods_and_checks": [{"for": ["bare Ag(111), at 4.6 per nm²", "bare Au(111), at 4.6 per nm²", "bare Pd(111), at 5.1 per nm²"], "about": "r²SCAN+rVV10, on the lowest structures that a search on learned potentials and DFT's relaxations found. A mean or a change counts from the starting surface. RPBE and rev-vdW-DF2 are single points on the r²SCAN+rVV10 structures and lattice, and of those only rev-vdW-DF2 has dispersion. The cell keeps the untreated lattice, so a modified layer can be strained. Energies have no zero-point, thermal or spin–orbit terms, and none is a barrier. Against measurements, r²SCAN+rVV10 overbound atoms on metals by a mean 12% of their bonds (28% for halogens), where RPBE erred by 5%, and its shifts of levels were off by 38%. Both missed our marks. A rebuilt layer's shift of levels depends on the structure that its search ended in, which all the methods share. In 76 such layers a second search moved it by a mean 22% (0.24 eV) in r²SCAN+rVV10, and by up to 2 eV, with a change of sign. It moved 78 plain overlayers' shifts by a mean 4%, and seven of those by 0.05 to 0.5 eV."}, {"for": ["bare Al(111), at 4.8 per nm²", "bare Cu(111), at 6.1 per nm²", "bare Ir(111), at 5.2 per nm²", "bare Pt(111), at 5.0 per nm²", "bare Rh(111), at 5.4 per nm²", "bare Ru(0001), at 5.3 per nm²"], "about": "r²SCAN+rVV10, on the lowest structures that a search on learned potentials and DFT's relaxations found. A mean or a change counts from the starting surface. RPBE and rev-vdW-DF2 are single points on the r²SCAN+rVV10 structures and lattice, and of those only rev-vdW-DF2 has dispersion. The cell keeps the untreated lattice, so a modified layer can be strained. Energies have no zero-point, thermal or spin–orbit terms, and none is a barrier. Against measurements, r²SCAN+rVV10 overbound atoms on metals by a mean 12% of their bonds (28% for halogens), where RPBE erred by 5%, and its shifts of levels were off by 38%. Both missed our marks."}, {"for": ["bare Co(0001), at 6.3 per nm²", "bare Ni(111), at 6.4 per nm²"], "about": "r²SCAN+rVV10, on the lowest structures that a search on learned potentials and DFT's relaxations found. A mean or a change counts from the starting surface. The cell keeps the untreated lattice, so a modified layer can be strained. Energies have no zero-point, thermal or spin–orbit terms, and none is a barrier. Against measurements, r²SCAN+rVV10 overbound atoms on metals by a mean 12% of their bonds (28% for halogens), where RPBE erred by 5%, and its shifts of levels were off by 38%. Both missed our marks."}], "members": [{"member": "bare Ag(111), at 4.6 per nm²", "r²SCAN+rVV10": 1.14, "RPBE": 1.09, "rev-vdW-DF2": 1.06}, {"member": "bare Al(111), at 4.8 per nm²", "r²SCAN+rVV10": -0.02, "RPBE": -0.02, "rev-vdW-DF2": 0.03}, {"member": "bare Au(111), at 4.6 per nm²", "r²SCAN+rVV10": 0.57, "RPBE": 0.52, "rev-vdW-DF2": 0.5}, {"member": "bare Co(0001), at 6.3 per nm²", "note": "Its own record lists a doubt.", "r²SCAN+rVV10": 0.82, "RPBE": 0.86, "rev-vdW-DF2": 0.89}, {"member": "bare Cu(111), at 6.1 per nm²", "r²SCAN+rVV10": 1.5, "RPBE": 1.41, "rev-vdW-DF2": 1.45}, {"member": "bare Ir(111), at 5.2 per nm²", "r²SCAN+rVV10": 0.38, "RPBE": 0.31, "rev-vdW-DF2": 0.31}, {"member": "bare Ni(111), at 6.4 per nm²", "note": "Its own record lists a doubt.", "r²SCAN+rVV10": 1.38, "RPBE": 0.98, "rev-vdW-DF2": 0.97}, {"member": "bare Pd(111), at 5.1 per nm²", "note": "Its own record lists a doubt.", "r²SCAN+rVV10": 0.58, "RPBE": 0.48, "rev-vdW-DF2": 0.45}, {"member": "bare Pt(111), at 5.0 per nm²", "note": "Its own record lists a doubt.", "r²SCAN+rVV10": 0.27, "RPBE": 0.19, "rev-vdW-DF2": 0.19}, {"member": "bare Rh(111), at 5.4 per nm²", "note": "Its own record lists a doubt.", "r²SCAN+rVV10": 0.72, "RPBE": 0.62, "rev-vdW-DF2": 0.6}, {"member": "bare Ru(0001), at 5.3 per nm²", "r²SCAN+rVV10": 0.44, "RPBE": 0.41, "rev-vdW-DF2": 0.4}], "agreement": {"margin": 0.03, "RPBE against r²SCAN+rVV10": {"on_each_member's_sign": {"agree": 10, "disagree": 0, "too_close_to_tell": 1}, "on_each_pair's_order": {"agree": 53, "disagree": 1, "too_close_to_tell": 1}, "mean_difference": -0.0845, "mean_absolute_difference_as_percent_of_the_mean_size": 12.9, "mean_absolute_difference_in_changes_between_members_as_percent_of_their_mean_size": 19.2}, "rev-vdW-DF2 against r²SCAN+rVV10": {"on_each_member's_sign": {"agree": 10, "disagree": 0, "too_close_to_tell": 1}, "on_each_pair's_order": {"agree": 53, "disagree": 1, "too_close_to_tell": 1}, "mean_difference": -0.0845, "mean_absolute_difference_as_percent_of_the_mean_size": 15.0, "mean_absolute_difference_in_changes_between_members_as_percent_of_their_mean_size": 22.5}}}]}